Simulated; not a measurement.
{"formula": "LuPd", "space_group": "Pm-3m", "property": "relaxed structure and ground state", "method": {"name": "B3LYP", "program": "dft", "in_general": "The crystal is relaxed with density functional theory in a plane-wave PAW code, using B3LYP, a hybrid functional that was fitted to molecules, with a fifth of exact exchange, with spin. DFT starts from a learned potential's guess (PET-MAD or PET-OMat) where that lies near the starting structure, and from the starting structure too where the guess goes far. A few collinear magnetic orders are tried wherever a moment survives, and the relaxation keeps the starting symmetry unless such an order lowers it. All this is at 0 K, for perfectly ordered crystals, without zero-point energy, spin–orbit coupling, a Hubbard U or long-range dispersion forces. Here r²SCAN relaxes each crystal first and searches its magnetic orders. B3LYP then relaxes it again on a coarser k-mesh, and its energy is corrected to the usual mesh by the change that r²SCAN shows between the two. In HSE06, where we tested it, that leaves an error of about 2 meV per atom in an insulator, and up to 20 in a metal. Where both functionals give a crystal no moments and a gap of over 0.15 eV, and r²SCAN shows that the coarser mesh displaces its structure, that is corrected in the same way."}, "notes": ["B3LYP began from r²SCAN's result, and ran on a coarser k-mesh. Its energy is corrected to the usual mesh by the change that r²SCAN shows between the two, which in a metal leaves it uncertain by 5 to 20 meV per atom."], "values": {"volume_Å3_per_atom": 21.08, "density_g_per_cm3": 11.08, "formation_energy_eV_per_atom": -1.085, "band_gap_eV": 0.0, "magnetic_order": "none"}, "structure": {"cell": {"a": 3.48}, "sites": [["Lu", "1a", 0, 0, 0], ["Pd", "1b", 0.5, 0.5, 0.5]], "relaxed_in": "B3LYP", "starting_structure": "a measured one from the Crystallography Open Database", "before_relaxation": {"space_group": "Pm-3m", "cell": {"a": 3.422}, "sites": [["Lu", "1a", 0, 0, 0], ["Pd", "1b", 0.5, 0.5, 0.5]]}}, "measured": ["Measured at an unlisted temperature: a = 3.422 Å (Walter and Wohlleben, Physical Review B 35, 3576, 1987; COD 1523057). The relaxed volume is 5.2% larger."], "notes_on_the_results": {"notes": ["Relaxed LuPd: space group Pm-3m, 2 atoms in the primitive cell, 21.08 Å³ per atom, 11.08 g/cm³", "Neighbours: Lu has 8 Pd at 3.01 Å and 6 Lu at 3.48 Å. Pd has 8 Lu at 3.01 Å and 6 Pd at 3.48 Å.", "Formation energy: −1.085 eV per atom, from hcp Lu (space group P6_3/mmc, ferromagnetic in the lowest state that our search found in B3LYP, unlike the real metal) and fcc Pd (space group Fm-3m, ferromagnetic in the lowest state that our search found in B3LYP, unlike the real metal).", "Magnetism: no moments. No lower state with moments came from a search in r²SCAN, or from a start with high spins in B3LYP.", "r²SCAN had relaxed the crystal to 19.93 Å³ per atom.", "Band gap (B3LYP): none, so it is a metal."]}, "run_times": {"this_calculation": ["r²SCAN single point, 6 runs (2 atoms): from 2 s (256 k-points, spin-polarised) to 4 s (1,024 k-points) on 4 vCPUs (AMD EPYC), summing to 19 s.", "r²SCAN relaxation, 2 runs (2 atoms, 5 steps): 4 s (2,916 k-points) and 7 s (5,324 k-points) on 4 vCPUs (AMD EPYC).", "B3LYP single point, 3 runs (2 atoms, 1,024 k-points): from 40 s to 86 s (spin-polarised) on 16 vCPUs, summing to 3.3 min.", "B3LYP relaxation (2 atoms, 1,024 k-points, 5 steps): 3.2 min on 16 vCPUs (AMD EPYC).", "Together these used 1.8 vCPU-hours."]}}